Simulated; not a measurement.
{"formula": "Ti3CuZn12", "space_group": "P4/mmm", "property": "Bader charges", "method": {"name": "r²SCAN, with Bader's analysis of the density", "program": "our DFT code", "known_error": "In our tests on over 100 crystals, our DFT code's and VASP's mean charges of an element differed by 0.01 e in the median, and by about 0.3 e at most, in perchlorates, where our DFT code's match a calculation with all the electrons."}, "notes": ["Sites are numbered by element in the order of the structure's list, and are given only where an element's atoms differ by 0.05 e or more.", "A Bader charge is not an oxidation state: in a salt it's usually smaller, and in an alloy it also counts how the atoms share the space.", "Our own script averages the atoms' charges, and gives any maximum of the density on a bond between two like atoms of a non-metal or metalloid to those atoms.", "Electrons between the atoms, as in an electride, count as an atom's unless the density has a maximum there."], "caution": "The crystal's structure or ground state is in some doubt; see the notes after the results.", "values": {"mean_charges_e": {"Ti": 1.24, "Cu": -0.21, "Zn": -0.29}, "charges_of_unlike_sites_e": {"Zn1": -0.37, "Zn2": 0.04, "Zn3": -0.35, "Zn4": -0.42, "Zn5": -0.2}, "mean_basin_volumes_Å3": {"Ti": 11.1, "Cu": 13.3, "Zn": 15.1}}, "structure": {"cell": {"a": 3.931, "c": 14.723}, "sites": [["Ti", "1a", 0, 0, 0], ["Ti", "2g", 0, 0, 0.2587], ["Cu", "1b", 0, 0, 0.5], ["Zn", "1c", 0.5, 0.5, 0], ["Zn", "1d", 0.5, 0.5, 0.5], ["Zn", "2h", 0.5, 0.5, 0.2594], ["Zn", "4i", 0, 0.5, 0.1292], ["Zn", "4i", 0, 0.5, 0.3852]], "relaxed_in": "r²SCAN", "starting_structure": "a calculated one from the Alexandria database"}, "ground_state": {"method": "r²SCAN", "program": "our DFT code", "energy_above_hull_meV_per_atom": 13, "magnetic_order": "antiferromagnetic", "kind_of_order_is_decided_in_this_method": false}, "notes_on_the_results": {"notes": ["The remaining notes are on the crystal's structure and ground state.", "The magnetic order is undecided, since the lowest states are too close to rank with confidence. Only some starts reach its moments, and DFT often gives such a metal moments that the real one lacks, so this one's may not be real."]}, "run_times": {"this_property": ["Our DFT code, r²SCAN single point with Bader charges (32 atoms, 576 k-points, spin-polarised): 4.1 min on 16 vCPUs (AMD EPYC)."]}}